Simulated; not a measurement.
{"formula": "NaMnPO4", "space_group": "Pnma", "property": "magnetic ground state among collinear orders", "method": {"name": "r²SCAN+U (U = 1.7 eV on Mn)", "program": "dft", "known_error": "On oxides and halides with a U in our tests, it told rightly whether a magnet has a net moment or is an antiferromagnet in 158 of 184, missed measured ordered moments by 0.3 μB on average, and gave an order to 10 of 11 that really have none."}, "notes": ["The moments are spins alone, and a site's is that within a sphere whose radius is about 0.4 of its atom's shortest bond.", "A real form can lie above another if it is made at high pressure or temperature. DFT can also misrank two forms, as r²SCAN puts rutile above anatase, and hcp Co above bcc.", "In our tests on oxides of divalent Mn or Ni, the gap in r²SCAN with a U was mostly too narrow, by up to 1.8 eV."], "caution": "Some of these results are doubtful; see the notes after them.", "values": {"magnetic_order": "antiferromagnetic", "kind_of_order_is_decided_in_this_method": true, "net_moment_μB_per_formula_unit": 0.0, "site_moments_μB": {"Mn": [4.19, -4.19]}, "list_of_orders": [{"order": "the ground state's order (spins opposed in all of the Mn–Mn pairs at 3.44 Å, none at 5.10 Å and none at 5.22 Å)", "energy_meV_per_magnetic_atom": -5.2}, {"order": "spins opposed in all of the Mn–Mn pairs at 3.44 Å, none at 5.10 Å and half at 5.22 Å", "energy_meV_per_magnetic_atom": -4.5}, {"order": "spins opposed in all of the Mn–Mn pairs at 3.44 Å, none at 5.10 Å and all at 5.22 Å", "energy_meV_per_magnetic_atom": -3.7}, {"order": "spins opposed in half of the Mn–Mn pairs at 3.44 Å, all at 5.10 Å and half at 5.22 Å", "energy_meV_per_magnetic_atom": -3.2}, {"order": "parallel spins", "energy_meV_per_magnetic_atom": 0}]}, "structure": {"cell": {"a": 9.111, "b": 6.889, "c": 5.096}, "sites": [["Na", "4c", 0.1484, 0.25, 0.4748], ["Mn", "4a", 0, 0, 0], ["P", "4c", 0.3235, 0.25, 0.9731], ["O", "4c", 0.1522, 0.25, 0.9583], ["O", "4c", 0.3789, 0.25, 0.2606], ["O", "8d", 0.1215, 0.5679, 0.3318]], "relaxed_in": "r²SCAN+U (U = 1.7 eV on Mn)", "starting_structure": "a measured one from the Crystallography Open Database"}, "ground_state": {"method": "r²SCAN+U", "program": "dft", "energy_above_hull_meV_per_atom": 9}, "notes_on_the_results": {"notes": ["By their coarse meshes of k-points, the list's energies can be several meV off.", "The crystal lies 9 meV per atom above another structure of this formula, one from the Materials Project in space group Pnma too but with its atoms arranged differently.", "Spins are opposed in all of the Mn–Mn pairs at 3.44 Å. The spins form alternating (010) layers, 3.4 Å apart.", "This is the lowest state found from 15 collinear starts. The list's distances and energies, per Mn, are from rougher runs with fewer k-points, on the structure relaxed from parallel spins. With the full k-points, and relaxed only where that promised a gain, this state lies 5.3 meV per Mn below parallel spins. The list leaves out further states, from −3.1 up."]}}